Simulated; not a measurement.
{"formula": "MnFeZn6", "space_group": "P4/mmm", "property": "relaxed structure and formation energy", "method": {"name": "r²SCAN", "program": "dft", "known_error": "On magnetic metals in our tests, it missed measured formation enthalpies by 0.08 eV per atom and volumes by 2% on average. Its competing phases and elements may have used any of our builds. Put on one zero, their energies agreed within 0.13 meV per atom in nine of ten, but about one magnetic run in fifty ended in another state."}, "notes": ["A learned potential took the relaxation's first steps, and DFT finished it. No distortion of lower symmetry was looked for, except any that an order of spins or orbitals brings, so the crystal may be unstable against one.", "The hull is built from a list of measured and predicted phases of these elements, in the same method. Most of those were relaxed by a learned potential and then loosely by DFT, which in a few left the potential's cell as it was.", "In our tests the cohesive energies of 22 transition metals missed by 0.4 eV per atom on average, and a compound carries its elements' errors in proportion.", "The states at the Fermi level are averaged over about 0.1 eV.", "A label such as Zn1 counts that element's sites, in the structure's order.", "The formation energy is relative to antiferromagnetic δ-Mn (lower in r²SCAN than its usual form), ferromagnetic bcc Fe and hcp Zn.", "Our list of phases has no other structure of this formula, so none was compared.", "r²SCAN puts the magnetic metals Cr, Fe and Co too low in energy beside many of their compounds, so one that has been made can seem unstable, most of all where that element is among its competing phases. In our tests, the formation energies of CoSb, Co₂P, Zr₂Co, HfCo₂, FeGe, FeSi and Cr₃Si lay about 0.1 to 0.2 eV per atom above measured ones, but those of Pt's alloys with Cr or Fe (CrPt₃, FePt, FePt₃ and Fe₃Pt) lay about as far below.", "r²SCAN can give a metal moments that are too large, or that the real one lacks, and can choose the wrong order."], "values": {"formation_energy_eV_per_atom": -0.059, "energy_above_hull_meV_per_atom": 4, "cohesive_energy_eV_per_atom": 2.15, "band_gap_eV": 0.0, "states_at_fermi_level_per_eV_per_atom": 0.35, "unenhanced_sommerfeld_coefficient_mJ_per_K2_per_mol_of_atoms": 0.83, "density_g_per_cm3": 7.77, "volume_Å3_per_atom": 13.44, "magnetic_order": "ferromagnetic", "kind_of_order_is_decided_in_this_method": true, "net_moment_μB_per_formula_unit": 5.6, "dimensions_of_bonding": 3, "is_polar": false, "nearest_neighbours_Å": {"Fe–Zn": 2.63, "Zn–Zn": 2.64, "Mn–Zn": 2.68}, "neighbours": {"Mn": "12 Zn (8 at 2.68 and 4 at 2.69 Å) [cuboctahedron]", "Fe": "12 Zn (8 at 2.63 and 4 at 2.69 Å) [cuboctahedron]", "Zn1": "8 Zn at 2.66 Å, 2 Mn at 2.69 Å and 2 Fe at 2.69 Å [cuboctahedron]", "Zn2": "2 Fe at 2.63 Å, 8 Zn (2 at 2.64, 4 at 2.66 and 2 at 2.74 Å) and 2 Mn at 2.68 Å [cuboctahedron]"}, "shortest_distances_of_other_pairs_Å": {"Mn–Mn": 3.71, "Fe–Fe": 3.71, "Mn–Fe": 3.8}, "lowest_mixture_of_other_formulas": [{"formula": "MnZn3", "space_group": "Pm-3m", "share_of_atoms": 0.5, "formation_energy_eV_per_atom": -0.101, "structure_is_from": "the Materials Project"}, {"formula": "Fe4Zn9", "space_group": "I-43m", "share_of_atoms": 0.378, "formation_energy_eV_per_atom": -0.031, "structure_is_from": "the Materials Project"}, {"formula": "FeZn13", "space_group": "C2/m", "share_of_atoms": 0.122, "formation_energy_eV_per_atom": -0.009, "structure_is_from": "the Materials Project"}], "energy_above_that_mixture_meV_per_atom": 4}, "structure": {"cell": {"a": 5.381, "c": 3.714}, "sites": [["Mn", "1a", 0, 0, 0], ["Fe", "1c", 0.5, 0.5, 0], ["Zn", "2f", 0, 0.5, 0], ["Zn", "4k", 0.2544, 0.2544, 0.5]], "relaxed_in": "r²SCAN", "before_relaxation": {"source": "a calculated one from the Alexandria database", "space_group": "P4/mmm", "cell": {"a": 5.359, "c": 3.787}, "sites": [["Mn", "1a", 0, 0, 0], ["Fe", "1c", 0.5, 0.5, 0], ["Zn", "2f", 0, 0.5, 0], ["Zn", "4k", 0.2523, 0.2523, 0.5]]}}, "notes_on_the_results": {"notes": ["The relaxed crystal is itself among the listed phases, one from Alexandria."]}, "run_times": {"relaxation_and_ground_state": ["The learned potential PET-OMat, first guess at the structure, which DFT may not use (8 atoms): 9 s on 4 vCPUs (AMD EPYC).", "r²SCAN single point, 7 runs (spin-polarised): from 9 s (8 atoms, 90 k-points) to 28 s (8 atoms, 800 k-points) on 4 vCPUs (AMD EPYC), summing to 1.9 min.", "r²SCAN single point, 9 runs (spin-polarised): from 13 s (16 atoms, 216 k-points, light settings) to 29 s (16 atoms, 420 k-points) on 16 vCPUs (AMD EPYC), summing to 2.5 min.", "r²SCAN relaxation, 6 runs (spin-polarised): from 9 s (8 atoms, 350 k-points, 5 steps) to 39 s (16 atoms, 420 k-points, 4 steps) on 16 vCPUs (AMD EPYC), summing to 2.2 min.", "r²SCAN single point with band energies (8 atoms, 800 k-points, bands at 213 k-points, spin-polarised): 12 s on 16 vCPUs (AMD EPYC).", "Together these used 88 vCPU-minutes."]}}